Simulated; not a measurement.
{"formula": "Ca3Ga2P4", "space_group": "C2/c", "property": "effective masses", "method": {"name": "r²SCAN without spin–orbit coupling or phonons, as the bare bands' conductivity masses, averaged over each edge's carriers at 300 K", "program": "The DFT code and BoltzTraP2 26.3.1", "known_error": "In our tests against HSE06 with spin–orbit coupling, r²SCAN's mean masses were 8% off for the electrons of 12 semiconductors and 13% off for the holes of nine, which were mostly too light."}, "notes": ["A carrier's mass is the harmonic mean over directions.", "The distance to the next band is the least at one k-point, among the states within 0.1 eV of the edge.", "Coordinates of k are in the reciprocal axes of the conventional cell.", "The remaining notes are on the crystal's structure and ground state.", "The gap in r²SCAN is typically 20 to 30% too narrow, by our tests."], "structure": {"cell": {"a": 12.619, "b": 9.853, "c": 6.451, "beta": 91.01}, "sites": [["Ca", "4e", 0, 0.1005, 0.25], ["Ca", "8f", 0.1215, 0.3728, 0.9758], ["Ga", "8f", 0.2026, 0.1214, 0.5917], ["P", "8f", 0.114, 0.328, 0.4786], ["P", "8f", 0.1538, 0.0879, 0.938]], "relaxed_in": "r²SCAN", "starting_structure": "a calculated one from the Materials Project"}, "values": {"electron_mass_mₑ": 0.69, "electron_masses_by_direction_mₑ": {"along b": 0.59, "at 3° from a": 0.59, "at 3° from the normal to the ab plane": 1.1}, "electron_density_of_states_mass_mₑ": 1.1, "effective_density_of_conduction_states_at_300_K_per_cm3": 2.7e+19, "conduction_bottom_at": "near k = (0.36, 0, −0.02)", "distance_to_the_next_conduction_band_eV": 0.01, "hole_mass_mₑ": 0.38, "hole_masses_by_direction_mₑ": {"at 13° from the normal to the ab plane": 0.22, "along b": 0.58, "at 13° from a": 0.62}, "hole_density_of_states_mass_mₑ": 0.4, "effective_density_of_valence_states_at_300_K_per_cm3": 6.3e+18, "valence_top_at": "Γ", "distance_to_the_next_valence_band_eV": 0.43}, "ground_state": {"method": "r²SCAN", "program": "dft", "energy_above_hull_meV_per_atom": 0, "magnetic_order": "none"}, "run_times": {"this_property": ["r²SCAN single point with band energies, 6 runs (18 atoms, 24 k-points): from 9 s (bands at 85 k-points) to 49 s (bands at 320 k-points) on 16 vCPUs (AMD EPYC), summing to 2.4 min.", "r²SCAN single point with band energies (18 atoms, 24 k-points, bands at 1 k-point): 11 s on 4 vCPUs (Intel Xeon).", "BoltzTraP2, band interpolation and Boltzmann transport (18 atoms, 7 bands, 633 irreducible k-points): 37 s on 4 vCPUs (AMD EPYC).", "Together these used 42 vCPU-minutes."]}}